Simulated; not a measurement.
{"formula": "KCaP3O9", "space_group": "P-6c2", "property": "large polarons", "method": {"name": "r²SCAN, by Fröhlich's model and Feynman's solution of it, from the band masses, the Born charges and the vibrations at Γ", "program": "dft", "known_error": "In our tests on six simple semiconductors and halides, the electrons' coupling lay within 20% of the value that follows from measurements in five (listed by Devreese, arXiv:cond-mat/0004497) and was half of it in CuCl (whose measured phonon we took from memory), and holes, edges of d or f bands and compounds of Pb, Bi or Po weren't tested."}, "notes": ["Masses are in electron masses, at the polar phonons' energy from each band edge, and α is the Fröhlich coupling. The model leaves out short-range forces, which can trap a carrier whatever its α.", "The remaining notes are on the crystal's structure and ground state.", "The gap in r²SCAN is typically 20 to 30% too narrow, by our tests."], "values": {"electron_frohlich_coupling": 2.87, "electron_polaron_binding_meV": 176, "electron_polaron_mass_m_e": 0.99, "hole_frohlich_coupling": 9.04, "hole_polaron_binding_meV": null, "hole_polaron_mass_m_e": null, "mean_longitudinal_polar_phonon_meV": 59}, "structure": {"cell": {"a": 6.813, "c": 10.429}, "sites": [["K", "2a", 0, 0, 0], ["Ca", "2c", "1/3", "2/3", 0], ["P", "6k", 0.4352, 0.0641, 0.25], ["O", "6k", 0.4402, 0.3016, 0.25], ["O", "12l", 0.0541, 0.3845, 0.1275]], "relaxed_in": "r²SCAN", "starting_structure": "a measured one from the Crystallography Open Database"}, "ground_state": {"method": "r²SCAN", "program": "dft", "energy_above_hull_meV_per_atom": 1, "magnetic_order": "none"}, "notes_on_the_results": {"notes": ["ε∞ is 2.30 and ε₀ is 5.05, and 1/ε∞ − 1/ε₀, as a mean over directions, is 0.237. The longitudinal polar modes that screen most lie between 18 and 159 meV. One mean stands for them only roughly.", "Electrons, at Γ: the conductivity mass is 0.55, and α uses ⟨√m⟩² = 0.55. Summed over the polar modes, α is 2.87, and with a mean phonon of 59 meV the length √(ħ/2mω) is 10.9 Å. The polaron is bound by 176 meV, and its mass is 0.99.", "Holes, at K: the conductivity mass is 4.1, and α uses ⟨√m⟩² = 5.5. Summed over the polar modes, α is 9.04, and with a mean phonon of 60 meV the length √(ħ/2mω) is 3.4 Å. The polaron is bound by 698 meV, and its mass is 1100. With the band's anisotropy, the coupling is taken to add to the polaron's mass as α = 11.92 would in a round band. By direction and band, the masses run from about 1.9 to 14 or more, so one mass stands for them only roughly. The polaron's binding and mass count as no value, since so strongly coupled a carrier may well trap itself and hop, which a large polaron's model doesn't describe."]}, "run_times": {"this_property": ["r²SCAN DFPT Γ-point phonons, permittivity and Born charges with their ground state (28 atoms, 48 k-points, further k-points of its own for the field's response): 70 s on 16 vCPUs (AMD EPYC).", "r²SCAN single point with band energies, 2 runs (28 atoms, 48 k-points): 17 s (bands at 56 k-points) and 21 s (bands at 42 k-points) on 16 vCPUs (AMD EPYC).", "Together these used 29 vCPU-minutes."]}}